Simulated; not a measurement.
{"subject": "Segregation of Ga to the coincidence interface of Cu(111) with N-terminated WC-type TaN(0001)", "series": ["Guests at the coincidence interface of Cu(111) with N-terminated WC-type TaN(0001), in which the guest changes", "Ga at the interfaces of Cu (fcc), in which the other material or the faces that meet changes"], "method": "Plane-wave PAW r²SCAN, at a cutoff of 510 eV, with no spin–orbit coupling, zero-point energy or entropy. The periodic cell has 147 sites and one guest for every 0.66 nm² of the interface, 8.8 Å from its images. Its size is fixed, and its second interface, whose atoms are held, is 14.0 Å away across the Cu. The learned potential PET-MAD proposed forms at the interface from 19 starts. r²SCAN relaxed 4 of those forms, mostly the likeliest to be lowest. The perfect crystal, in a cell of 108 sites, was searched likewise. The starts had the guest both on sites and in holes, and an atom that it replaces goes to the perfect crystal. A guest beside a vacancy wasn't tried, and a large one may lie lower there. Nor was it tried on the sites of the TaN or inside that, where it may lie lower. Relaxations ran to 0.015 eV/Å, looser than the program's default, on 6 k-points with a Gaussian smearing of 0.25 eV. Each energy is a single point on 35 k-points, at a smearing of 0.15 eV, with a search for lower electronic states, extrapolated to no smearing. In those the program solves a few k-points and interpolates to the rest, which isn't its default, and the search's trials take a coarser mesh. The other cells' meshes are about as dense. The other methods are such single points on r²SCAN's lowest structures, scaled to their own volume of Cu: PBEsol (480 eV, lengths × 0.9964) and RPBE (480 eV, lengths × 1.0269). Neighbours are an element's atoms up to 1.25 times as far as its nearest. A segregation energy is a form's energy less that of the guest's lowest form in the perfect crystal, so a negative one means that the interface binds it. Whether the guest would dissolve or precipitate isn't tested.", "known_errors": "In our tests on 6 cases at interfaces, twice the area moved the lowest segregation energy by 0.04 eV on average (8% of the mean size, and at most 0.11 eV), and the change in the work of separation by 0.07 eV on average (8% of the mean size, and at most 0.18 eV). Harder searches on other potentials found a form over 0.05 eV lower, in the bulk or at the interface, in none of 20 random cases, and on the faces in 4 of 20. None of those tests had a compound wire or SiO2. ", "lab_check": "Too few measurements could be compared to pass or fail our segregation energies at interfaces. Against the only one, a loosely measured enthalpy at Al's interface with Al₂O₃, r²SCAN bound the guest too weakly, by 57% of the measured size.", "clean_interface": {"method": "r²SCAN", "surface_cells_of_wire_and_partner": [4, 3], "angle_between_their_shortest_lattice_vectors_deg": 30.0, "wire_strain_percent": 0, "partner_principal_strains_percent": [-0.6, -0.6], "wire_thickness_A": 14.0, "partner_thickness_A": 9.9, "wire_atoms_in_a_full_layer": 12, "wire_atoms_added_at_the_interface": 0, "wires_outer_layers": [{"atoms": 12, "spacing_from_the_partners_first_layer_A": 1.65}], "pairs_across_the_interface": {"Cu-N": {"shortest_A": 1.88, "within_2.44_A": {"pairs_per_nm2": 31.6, "mean_A": 2.1}}, "Cu-Ta": {"shortest_A": 2.92, "within_3.62_A": {"pairs_per_nm2": 40.6, "mean_A": 3.34}}}, "work_of_parting_one_layer_within_the_wire_J_m2": 3.32, "found_by": "learned potentials' searches over translations and the number of the wire's atoms, with the lowest forms relaxed in r²SCAN. The orientation and termination were chosen, and the interface was kept sharp."}, "in_the_perfect_crystal": [{"form": "in place of Cu", "r²SCAN": {"site_without_the_guest": {"neighbours": "12 Cu at a mean 2.53 Å", "Voronoi_volume_A3": 11.4}, "guest_to_neighbours_A": {"Cu": [2.55, 2.55, 2.55, 2.55, 2.55, 2.55, 2.55, 2.55, 2.55, 2.55, 2.55, 2.55]}, "guest_Voronoi_volume_A3": 11.7, "largest_move_of_the_host_A": 0.02, "guest_Bader_charge_e": 0.27, "guest_Hirshfeld_moment_muB": 0.0}, "PBEsol": {"guest_Hirshfeld_moment_muB": 0.0}, "RPBE": {"guest_Hirshfeld_moment_muB": 0.0}}], "at_the_interface": [{"form": "in place of Cu, 1.0 Å from the plane (the tightest site)", "such_places_per_nm2": 4.52, "r²SCAN": {"site_without_the_guest": {"neighbours": "1 N at a mean 1.88 Å and 9 Cu at a mean 2.50 Å", "Voronoi_volume_A3": 10.5}, "guest_to_neighbours_A": {"N": [1.88], "Cu": [2.43, 2.43, 2.43, 2.51, 2.51, 2.51, 2.61, 2.61, 2.61]}, "guest_Voronoi_volume_A3": 10.7, "largest_move_of_the_host_A": 0.03, "guest_Bader_charge_e": 0.61, "guest_Hirshfeld_moment_muB": 0.0, "segregation_energy_eV": -0.04}, "PBEsol": {"guest_Hirshfeld_moment_muB": 0.0}, "RPBE": {"guest_Hirshfeld_moment_muB": 0.0}}, {"form": "in place of Cu, 2.9 Å from the plane", "such_places_per_nm2": 13.55, "r²SCAN": {"site_without_the_guest": {"neighbours": "12 Cu at a mean 2.53 Å", "Voronoi_volume_A3": 11.4}, "guest_to_neighbours_A": {"Cu": [2.43, 2.52, 2.52, 2.53, 2.53, 2.53, 2.55, 2.56, 2.57, 2.58, 2.58, 2.62]}, "guest_Voronoi_volume_A3": 11.6, "largest_move_of_the_host_A": 0.03, "guest_Bader_charge_e": 0.29, "guest_Hirshfeld_moment_muB": 0.0, "segregation_energy_eV": 0.02}}, {"form": "in place of Cu, 2.8 Å from the plane (the roomiest site)", "such_places_per_nm2": 4.52, "r²SCAN": {"site_without_the_guest": {"neighbours": "12 Cu at a mean 2.54 Å", "Voronoi_volume_A3": 11.5}, "guest_to_neighbours_A": {"Cu": [2.53, 2.53, 2.53, 2.54, 2.54, 2.54, 2.56, 2.56, 2.56, 2.59, 2.59, 2.59]}, "guest_Voronoi_volume_A3": 11.8, "largest_move_of_the_host_A": 0.03, "guest_Bader_charge_e": 0.28, "guest_Hirshfeld_moment_muB": 0.0, "segregation_energy_eV": 0.05}}, {"form": "in place of Cu, 0.8 Å from the plane", "such_places_per_nm2": 13.55, "r²SCAN": {"site_without_the_guest": {"neighbours": "2 N at a mean 2.13 Å, 9 Cu at a mean 2.54 Å and 3 Ta at a mean 3.39 Å", "Voronoi_volume_A3": 10.9}, "guest_to_neighbours_A": {"N": [2.1, 2.1], "Cu": [2.48, 2.56, 2.57, 2.57, 2.57, 2.57, 2.58, 2.58, 2.61]}, "guest_Voronoi_volume_A3": 10.9, "largest_move_of_the_host_A": 0.06, "guest_Bader_charge_e": 0.83, "guest_Hirshfeld_moment_muB": 0.0, "segregation_energy_eV": 0.16}}], "lowest_form": {"segregation_energy_eV": {"r²SCAN": -0.04, "PBEsol": -0.05, "RPBE": -0.07}, "agreement": "In RPBE the interface binds the guest. In r²SCAN and PBEsol the value is within 0.05 eV of zero. They span 0.03 eV, or 43% of the largest."}, "cohesion": {"method": "The cell is parted between its two materials by 13 Å of vacuum, with a dipole correction, and relaxed. The change in the work of separation is the guest's energy on the faces less that in its lowest form at the interface (Rice and Wang's measure), so a positive one strengthens it and a negative one embrittles it. This is ideal brittle parting, with no plasticity, and it matters only as far as the guest gathers there. r²SCAN relaxed 3 of the potential's forms on the faces. The two materials stay joined at the cell's second interface.", "lab_check": "This sort missed its lab check, of the sign of a guest's effect on adhesion. With the guest in the lowest form that counted on either face, r²SCAN (in some cases r²SCAN+rVV10) had the right sign in 12 of 13 cases where it lowers a measured adhesion, and in 6 of 11 where it raises one (3 of 11 before we found values on oxides' faces unsound, and stopped counting them). With the guest kept on the wire's face those were 9 of 13 and 9 of 11. Most of the measurements are loose, and a bare face can be far more reactive than a real one.", "doubts": ["Some of these results are doubtful; see the notes after them."], "with_the_guest_on_the_face_of_the_wire": {"form": "in place of Cu, 0.2 Å beyond the outermost plane of the face of Cu", "r²SCAN": {"site_without_the_guest": {"neighbours": "9 Cu at a mean 2.52 Å"}, "guest_to_neighbours_A": {"Cu": [2.54, 2.54, 2.54, 2.54, 2.54, 2.54, 2.69, 2.69, 2.69]}, "largest_move_of_the_host_A": 0.02, "guest_Bader_charge_e": 0.19, "guest_Hirshfeld_moment_muB": 0.0, "change_in_work_function_eV": -0.01, "segregation_energy_eV": -0.48}, "PBEsol": {"guest_Hirshfeld_moment_muB": 0.0}, "RPBE": {"guest_Hirshfeld_moment_muB": 0.0}, "change_in_work_of_separation_eV_per_guest": {"r²SCAN": -0.44, "PBEsol": -0.42, "RPBE": -0.29}, "at_this_coverage": {"r²SCAN": {"J_m2": -0.11, "percent_of_the_clean_work": -4.5}}, "agreement": "The methods agree on the sign. In r²SCAN, PBEsol and RPBE it lowers the work of separation of the interface. They span 0.15 eV, or 34% of the largest."}, "with_the_guest_on_the_face_of_the_other_material": {"form": "added, 1.5 Å beyond the outermost plane of the face of TaN", "r²SCAN": {"guest_to_neighbours_A": {"N": [2.14, 2.14, 2.14]}, "largest_move_of_the_host_A": 0.12, "guest_Bader_charge_e": 0.97, "guest_Hirshfeld_moment_muB": 0.06, "change_in_work_function_eV": -0.73, "segregation_energy_eV": -0.46}, "PBEsol": {"guest_Hirshfeld_moment_muB": 0.0}, "RPBE": {"guest_Hirshfeld_moment_muB": 0.0}, "change_in_work_of_separation_eV_per_guest": {"r²SCAN": -0.42, "PBEsol": -0.38, "RPBE": -0.22}, "at_this_coverage": {"r²SCAN": {"J_m2": -0.1, "percent_of_the_clean_work": -4.3}}, "agreement": "The methods agree on the sign. In r²SCAN, PBEsol and RPBE it lowers the work of this parting, which isn't the easiest. They span 0.20 eV, or 48% of the largest."}, "notes_on_the_results": {"doubts": ["So its faces are metastable, and the value of a guest that disturbs them is unsure by up to about 1.1 eV."]}}, "structure": {"about": "The lowest form at the interface, relaxed in r²SCAN, in Å, from the guest outwards. The interface is normal to z.", "cell": [[7.585, 4.379, 0.0], [-7.585, 4.379, 0.0], [0.0, 0.0, 23.935]], "atoms": "Ga 0.00 0.00 0.00; N 0.00 0.00 1.88; Cu -1.31 0.73 -1.91; Cu 0.02 -1.50 -1.91; Cu 1.29 0.77 -1.92; Cu 2.50 -0.01 0.21; Cu -1.24 2.17 0.21; Cu -1.26 -2.16 0.21; Cu 1.30 2.25 0.21; Cu 1.30 -2.25 0.21; Cu -2.60 0.00 0.21; N 2.52 1.46 1.77; N 2.52 -1.46 1.78; N 0.00 -2.91 1.77; N 0.00 2.92 1.78; N -2.53 1.46 1.77; N -2.53 -1.46 1.78; Cu -2.53 -1.46 -1.86; Cu 2.54 -1.46 -1.86; Cu 0.00 2.93 -1.86; Ta 1.69 0.00 3.05; Ta -0.85 1.47 3.05; Ta -0.85 -1.47 3.05; Cu -1.26 -0.73 -3.95; Cu -0.01 1.46 -3.96; Cu 1.27 -0.73 -3.96; Cu -2.52 2.91 -1.92; Cu -1.26 -3.64 -1.92; Cu 3.78 0.72 -1.92; Cu -3.80 0.76 -1.92; Cu 3.82 2.14 0.21; Cu 3.82 -2.15 0.21; Ta 1.68 2.91 3.03; Ta 1.68 -2.91 3.03; N 0.00 0.00 4.53; Ta -3.37 0.00 3.03; Cu 2.53 1.46 -3.98; Cu 0.00 -2.92 -3.98; Cu -2.53 1.46 -3.98; Cu 5.06 0.00 0.01; Cu -5.06 0.00 0.01; N 2.52 1.46 4.52; N 2.52 -1.46 4.52; N -0.01 -2.92 4.52; N -0.01 2.92 4.52; N -2.53 1.46 4.52; N -2.53 -1.46 4.52; Ta 4.21 -1.46 3.03; Ta 4.21 1.46 3.03; N 5.05 0.00 1.89; N -5.06 0.00 1.88; Cu 1.26 3.64 -3.97; Cu -3.78 -0.73 -3.97; Cu 2.52 -2.91 -3.97; Cu 3.79 -0.74 -3.97; Cu -1.26 3.65 -3.97; Cu -2.53 -2.91 -3.97; Cu -5.03 -1.47 -1.92; Cu 0.00 0.00 -6.03; Ta 1.68 0.00 5.95; Ta -0.85 1.46 5.95; Ta -0.85 -1.46 5.95; Cu 1.26 2.19 -6.03; Cu 2.52 0.00 -6.03; Cu 1.26 -2.19 -6.03; Cu -1.27 2.19 -6.03; Cu -2.53 0.00 -6.03; Cu -1.27 -2.19 -6.03; Cu -6.34 0.71 -1.92; N 5.05 0.00 4.53; N -5.06 0.00 4.53; Ta 1.68 2.92 5.94; Ta 1.68 -2.92 5.94; Ta -3.38 0.00 5.94; N 0.00 0.00 7.36; Ta 6.74 0.00 3.03; Ta 4.21 1.46 5.94; Ta 4.21 -1.46 5.94; Cu 3.79 2.19 -6.03; Cu 3.79 -2.19 -6.03; Cu 7.53 0.00 0.21; Cu 5.05 0.00 -6.03; Cu -5.06 0.00 -6.03; N 2.52 1.46 7.36; N 2.52 -1.46 7.37; N 0.00 -2.92 7.36; N 0.00 2.92 7.37; N -2.53 1.46 7.36; N -2.53 -1.46 7.37; Cu 1.27 0.73 -8.10; Cu -1.27 0.73 -8.10; Cu -0.01 -1.47 -8.10; Cu 2.52 -1.46 -8.08; Cu -0.01 2.92 -8.08; Cu -2.53 -1.46 -8.08; N 5.05 0.00 7.36; N -5.06 0.00 7.36; Cu 2.52 2.91 -8.10; Cu 3.78 0.73 -8.10; Cu 1.26 -3.65 -8.10; Cu -3.79 0.73 -8.10; Cu -2.54 2.91 -8.10; Cu -1.26 -3.65 -8.10; Ta 6.74 0.00 5.94; Ta 1.69 0.00 8.85; Ta -0.85 1.46 8.85; Ta -0.85 -1.46 8.85; Ta 1.68 2.91 8.85; Ta 1.68 -2.92 8.85; Ta -3.37 0.00 8.85; Cu 7.58 0.00 -6.03; Ta 4.21 -1.46 8.85; Ta 4.21 1.46 8.85; N -0.01 0.00 10.00; Cu 1.26 -0.75 -10.14; Cu 0.01 1.47 -10.14; Cu -1.29 -0.73 -10.14; N 2.52 1.46 10.11; N -0.01 -2.92 10.11; N -2.53 1.46 10.11; N 2.52 -1.46 10.12; N -0.01 2.92 10.12; N -2.53 -1.46 10.12; Cu 2.52 1.46 -10.21; Cu -0.01 -2.92 -10.20; Cu -2.53 1.46 -10.20; Cu 3.77 -0.73 -10.14; Cu -1.26 3.63 -10.14; Cu -2.52 -2.91 -10.14; Cu 1.24 3.65 -10.14; Cu 2.54 -2.91 -10.14; Cu -3.79 -0.75 -10.14; Ta 6.74 0.00 8.85; N 5.05 0.00 10.00; N -5.06 0.00 10.00; Cu -0.01 0.00 11.88; Cu 2.47 0.00 11.67; Cu -1.24 2.14 11.67; Cu -1.24 -2.14 11.67; Cu 1.29 2.23 11.67; Cu 1.28 -2.24 11.67; Cu -2.59 0.00 11.67; Cu 3.81 2.14 11.67; Cu 3.82 -2.14 11.67; Cu 5.05 0.00 11.88; Cu -5.06 0.00 11.88; Cu 7.53 0.00 11.67"}, "run_times": ["relaxations with the learned potential PET-MAD, which propose the guest's sites, 3 runs (108 to 147 atoms): 125 to 212 s each on 16 vCPUs (AMD EPYC).", "r²SCAN relaxation, 10 runs (108 to 147 atoms): 95 to 444 s each on 8 vCPUs (AMD EPYC).", "r²SCAN single point, with a search for lower electronic states, in the DFT code, 2 runs (108 to 147 atoms): 36 to 69 s each on one H200.", "r²SCAN single point, with a search for lower electronic states, in the DFT code, 5 runs (108 to 147 atoms): 513 to 1,707 s each on 16 vCPUs (AMD EPYC, Intel Xeon).", "PBEsol stresses of the perfect crystal, for its lattice, in the DFT code (1 atoms): 4 s on 16 vCPUs (AMD EPYC).", "PBEsol single point, with a search for lower electronic states, in the DFT code, 2 runs (108 to 147 atoms): 470 to 1,557 s each on 16 vCPUs (AMD EPYC 9755, Intel Xeon).", "PBEsol single point, with a search for lower electronic states, in the DFT code, 3 runs (108 to 147 atoms): 22 to 58 s each on one H200.", "RPBE stresses of the perfect crystal, for its lattice, in the DFT code (1 atoms): 5 s on 16 vCPUs (AMD EPYC).", "RPBE single point, with a search for lower electronic states, in the DFT code, 2 runs (108 to 147 atoms): 606 to 1,875 s each on 16 vCPUs (AMD EPYC 9755, Intel Xeon).", "RPBE single point, with a search for lower electronic states, in the DFT code, 3 runs (108 to 148 atoms): 30 to 77 s each on one H100.", "PBEsol single point, with a search for lower electronic states, in the DFT code, 2 runs (147 to 148 atoms): 32 to 55 s each on one H100.", "RPBE single point, with a search for lower electronic states, in the DFT code, 2 runs (147 atoms): 35 to 98 s each on one H200.", "r²SCAN relaxation, in which at least one calculation stopped for want of memory: 234 s on 8 vCPUs (AMD EPYC).", "r²SCAN relaxation, 2 runs (147 to 148 atoms): 21 to 29 s each on one H200.", "r²SCAN relaxation, 3 runs (147 atoms): 20 to 29 s each on one H100.", "r²SCAN single point, with a search for lower electronic states, in the DFT code, 3 runs (147 to 148 atoms): 184 to 291 s each on one H100."]}